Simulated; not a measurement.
{"formula": "Sr2Pt4AlGe3", "space_group": "P-4m2", "property": "electric field gradients and quadrupole couplings", "method": {"name": "r²SCAN", "program": "dft", "known_error": "These runs use's own PAW data, which differ from the ground state's."}, "notes": ["The gradients are for atoms at rest. Vzz is the tensor's principal value of largest size. A coupling is the size of eQVzz/h, for the isotope's tabulated quadrupole moment Q (Stone, IAEA, INDC(NDS)-0833, 2021). A site's number counts its element's sites in the structure's order.", "Spin–orbit coupling is left out, which can move the gradients at and beside Pt. In our tests it moved some heavy elements' by next to nothing, and Bi's in Bi₂Se₃ by over half."], "caution": "Some of these results are doubtful; see the notes after them.", "structure": {"cell": {"a": 4.349, "c": 10.359}, "sites": [["Sr", "2g", 0, 0.5, 0.2496], ["Pt", "1a", 0, 0, 0], ["Pt", "1b", 0.5, 0.5, 0], ["Pt", "2g", 0, 0.5, 0.6276], ["Al", "1c", 0.5, 0.5, 0.5], ["Ge", "1d", 0, 0, 0.5], ["Ge", "2g", 0, 0.5, 0.8722]], "relaxed_in": "r²SCAN", "starting_structure": "a calculated one from the Alexandria database"}, "values": {"sites": {"Sr": {"Vzz_1e21_V_per_m2": 1.7, "asymmetry": 0.54, "isotope": "87Sr", "quadrupole_coupling_size_MHz": 12.5, "highest_NQR_line_MHz": 2.04}, "Pt1": {"Vzz_1e21_V_per_m2": 7.71, "asymmetry": 0.0, "Vzz_axis": "along c"}, "Pt2": {"Vzz_1e21_V_per_m2": 6.97, "asymmetry": 0.0, "Vzz_axis": "along c"}, "Pt3": {"Vzz_1e21_V_per_m2": 12.1, "asymmetry": 0.4, "Vzz_axis": "at right angles to c"}, "Al": {"Vzz_1e21_V_per_m2": -1.06, "asymmetry": 0.0, "isotope": "27Al", "quadrupole_coupling_size_MHz": 3.76, "highest_NQR_line_MHz": 1.13}, "Ge1": {"Vzz_1e21_V_per_m2": -4.35, "asymmetry": 0.0, "isotope": "73Ge", "quadrupole_coupling_size_MHz": 20.6, "highest_NQR_line_MHz": 3.44}, "Ge2": {"Vzz_1e21_V_per_m2": -1.82, "asymmetry": 0.25, "isotope": "73Ge", "quadrupole_coupling_size_MHz": 8.61, "highest_NQR_line_MHz": 1.43}}}, "ground_state": {"method": "r²SCAN", "program": "dft", "energy_above_hull_meV_per_atom": 42, "magnetic_order": "none"}, "notes_on_the_results": {"notes": ["By Löwdin's projections in the DFT code, Pt1's d orbitals hold 9.01 electrons, and dxy + dx²−y² − (dxz + dyz)/2 − dz² is −0.05, with z along the axis of Vzz; Pt2's d orbitals hold 9.01 electrons, and dxy + dx²−y² − (dxz + dyz)/2 − dz² is −0.05, with z along the axis of Vzz; Pt3's d orbitals hold 9.03 electrons, and dxy + dx²−y² − (dxz + dyz)/2 − dz² is 0.00, with z along the axis of Vzz. These counts move charge from anions to cations, so they compare only between sites with like neighbours, and to about 0.03 electron. A positive imbalance makes Vzz more positive, but uneven p orbitals, which aren't counted, often outweigh it.", "The gradient at Pt1, Pt2 and Pt3 is what is left of large parts that cancel.", "At Sr, Al, Ge1 and Ge2, a coarser mesh of k-points may change the gradient by up to a quarter, or by 0.04 × 10²¹ V/m² where it is small.", "We haven't compared a gradient at Pt1, Pt2 and Pt3 with measurement, so the known error doesn't cover it."]}, "run_times": {"this_property": ["r²SCAN single point with electric field gradients (10 atoms, 2,000 k-points): 7.5 min on 4 vCPUs (Intel Xeon).", "r²SCAN single point with electric field gradients on a coarser k-mesh as a check (10 atoms, 968 k-points): 2.2 min on 4 vCPUs (Intel Xeon).", "r²SCAN single point (10 atoms, 432 k-points): 40 s on 4 vCPUs (AMD EPYC).", "Together these used 42 vCPU-minutes."]}}